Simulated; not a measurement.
{"formula": "CdInGaTeSe3", "space_group": "P1", "property": "orbital make-up of the electronic states", "method": {"name": "r²SCAN+rVV10, with Löwdin's projections of the states", "program": "our DFT code", "known_error": "In our tests on 61 crystals, our DFT code and VASP agreed within 0.05 eV on a centre and 1 point on a share nine times in ten, but another choice of orbitals often changes a share by 10 to 60% of itself, and typically moves a centre by 0.1 eV, or by 0.3 for an early metal's d and 0.7 for a metal's p."}, "notes": ["Our DFT code projects the states on free atoms' orbitals, made orthogonal by Löwdin's method, and our own script averages over energy, so counts and shares are approximate.", "A shell's centre is the mean energy of the middle 80% of its filled states, over all its element's atoms, and its marks are the means around their 10% and 90% points. Its count includes its share of the bonds, so a formally empty shell has one too.", "In our tests against measurement (in arXiv:1505.05245 and arXiv:2007.11150), r²SCAN put the d states of Zn and Cd 1.6 to 3.2 eV too high.", "Energies are from the valence-band top, and states are counted down to −17 eV. A shell may have gaps between its marks, so its centre is a mean and needn't be a level. Weight in a distant band can pull a mark far out, and the centre too.", "The shares of the highest filled and the lowest empty state are means over any states that are degenerate with them. Those within 0.3 eV can differ, since a flatter band nearby can outweigh that state.", "The rest of the states lies in shells that aren't named, such as most elements' outer s, or in no orbital, as between the atoms. Most metals' empty p shells aren't projected on, so their neighbours' counts and shares take in part of that weight.", "These states are calculated without spin–orbit coupling, which would split In 5p, Se 4p and Te 5p.", "The remaining notes are on the crystal's structure and ground state.", "The gap in r²SCAN+rVV10 is typically 20 to 30% too narrow, by our tests.", "With spin–orbit coupling a gap in r²SCAN+rVV10 is usually too narrow, so it needn't be nearer the real one than the gap without."], "values": {"filled_shells": {"Cd 4d": {"electrons_per_atom": 10.0, "centre_eV": -8.0, "lower_mark_eV": -8.1, "upper_mark_eV": -7.9}, "In 5s": {"electrons_per_atom": 1.0, "centre_eV": -5.77, "lower_mark_eV": -12.0, "upper_mark_eV": -3.4}, "In 5p": {"electrons_per_atom": 1.6, "centre_eV": null, "lower_mark_eV": null, "upper_mark_eV": -1.1}, "Ga 4s": {"electrons_per_atom": 1.1, "centre_eV": -6.92, "lower_mark_eV": -12.9, "upper_mark_eV": -4.4}, "Ga 4p": {"electrons_per_atom": 1.8, "centre_eV": null, "lower_mark_eV": null, "upper_mark_eV": -1.5}, "Te 5s": {"electrons_per_atom": 1.7, "centre_eV": -10.38, "lower_mark_eV": -10.9, "upper_mark_eV": -5.8}, "Te 5p": {"electrons_per_atom": 4.4, "centre_eV": -1.75, "lower_mark_eV": -4.6, "upper_mark_eV": -0.3}, "Se 4p": {"electrons_per_atom": 4.6, "centre_eV": -2.2, "lower_mark_eV": -5.0, "upper_mark_eV": -0.6}}, "shares_within_0.3_eV_of_the_valence_band_top_percent": {"Se 4p": 52, "Te 5p": 39, "In 5p": 2, "Te 5s": 1, "Cd 4d": 1, "Ga 4p": 1, "the rest": 3}, "shares_within_0.3_eV_of_the_conduction_band_bottom_percent": {"Se 4p": 23, "In 5s": 22, "Te 5p": 8, "Ga 4s": 7, "Te 5s": 4, "In 5p": 1, "Ga 4p": 1, "the rest": 35}, "shares_of_the_highest_filled_state_percent": {"Se 4p": 59, "Te 5p": 34, "Ga 4p": 1, "In 5p": 1, "Cd 4d": 1, "Te 5s": 1, "the rest": 3}, "shares_of_the_lowest_empty_state_percent": {"In 5s": 23, "Se 4p": 20, "Ga 4s": 8, "Te 5p": 6, "Te 5s": 4, "the rest": 38}}, "structure": {"cell": {"a": 5.999, "b": 6.054, "c": 6.944, "alpha": 114.28, "beta": 114.47, "gamma": 91.46}, "sites": [["Cd", "1a", 0, 0, 0], ["In", "1a", 0.5171, 0.4882, 0.0036], ["Ga", "1a", 0.7743, 0.259, 0.5131], ["Te", "1a", 0.3963, 0.8768, 0.3032], ["Se", "1a", 0.1232, 0.1135, 0.721], ["Se", "1a", 0.6201, 0.5972, 0.7195], ["Se", "1a", 0.9061, 0.3948, 0.286]], "relaxed_in": "r²SCAN+rVV10", "starting_structure": "a calculated one from the Open Quantum Materials Database"}, "ground_state": {"method": "r²SCAN+rVV10", "program": "our DFT code", "energy_above_hull_meV_per_atom": 18, "magnetic_order": "none"}, "notes_on_the_results": {"notes": ["Part of In 5p lies far down, among the s bands, which pull its lower mark down to −12.5 eV, and can pull its centre too, which comes out at −4.72 eV, so neither is given as a value.", "Part of Ga 4p lies far down, among the s bands, which pull its lower mark down to −12.5 eV, and can pull its centre too, which comes out at −5.13 eV, so neither is given as a value."]}, "run_times": {"this_property": ["Our DFT code, r²SCAN+rVV10 single point with density of states (7 atoms, 5×5×5 k-mesh, 1,210-point k-mesh for the density of states): 99 s on 16 vCPUs (Intel Xeon)."]}}